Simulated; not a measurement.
{"formula": "BaZnCl4", "space_group": "Pnna", "property": "band gap under pressure", "method": {"name": "r²SCAN+rVV10, from cells of slightly less and more volume with the shape and atoms relaxed, at 0 K", "program": "dft", "known_error": "In our tests of r²SCAN on nine mostly stiff crystals without moments, the gap's dE/d ln V was on average 1.0 eV from the measured one and its dE/dP 7 meV per GPa, though a soft crystal's error per GPa can be many times that."}, "notes": ["The remaining notes are on the crystal's structure and ground state.", "The gap of a halide in r²SCAN+rVV10 is typically 25 to 35% too narrow, by our tests."], "structure": {"cell": {"a": 7.237, "b": 9.762, "c": 9.485}, "sites": [["Ba", "4d", 0.1796, 0.25, 0.25], ["Zn", "4c", 0.25, 0, 0.6786], ["Cl", "8e", 0.0033, 0.5397, 0.314], ["Cl", "8e", 0.163, 0.685, 0.9486]], "relaxed_in": "r²SCAN+rVV10", "starting_structure": "a calculated one from the Materials Project"}, "values": {"gap_slope_with_pressure_meV_per_GPa": 51.9, "gap_slope_with_log_volume_eV": -1.37, "least_direct_gap_slope_with_log_volume_eV": -1.37, "hydrostatic_bulk_modulus_GPa": 26.4}, "ground_state": {"method": "r²SCAN+rVV10", "program": "dft", "energy_above_hull_meV_per_atom": 0, "band_gap_eV": 5.36, "magnetic_order": "none"}, "notes_on_the_results": {"notes": ["With 2% less and more volume (steps of 0.02 in ln V), and the shape and atoms relaxed, the pressure changes by +0.56 and −0.50 GPa, which is a bulk modulus of 26.4 GPa. Each 1% of volume changes a by 0.15%, b by 0.50% and c by 0.35%.", "The r²SCAN+rVV10 gap changes by +28 meV when squeezed and by −27 meV when stretched, so dE/d ln V is −1.37 eV and dE/dP is 51.9 meV per GPa.", "The gap stays direct, so the least direct gap has nearly the same slope."]}, "run_times": {"this_property": ["r²SCAN+rVV10 relaxation in a fixed cell, 8 runs (24 atoms, 72 k-points): from 16 s (2 steps) to 30 s (4 steps) on 16 vCPUs (AMD EPYC), summing to 2.8 min.", "r²SCAN+rVV10 single point with band energies, 3 runs (24 atoms, 16 k-points, bands at 48 k-points): 18 to 21 s each on 16 vCPUs (AMD EPYC), summing to 58 s.", "Together these used 61 vCPU-minutes."]}}